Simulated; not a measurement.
{"formula": "IrAsS", "space_group": "Pca2_1", "property": "elastic stiffness", "method": {"name": "r²SCAN, from the stresses under strains of about 1% with the atoms relaxed, at 0 K", "program": "dft", "known_error": "In our tests of r²SCAN on semiconductors and insulators without moments, the bulk modulus was typically 6% from the measured one (167 crystals), and the shear modulus 4%, mostly too high (57)."}, "notes": ["The constants are the independent ones, in Voigt's notation, with x along a and y in the plane of a and b.", "The first three moduli are a polycrystal's, as Hill's means of Reuss's and Voigt's bounds, and they give the sound speeds and the Debye temperature. The hydrostatic bulk modulus is a single crystal's, in the limit of zero pressure. The minimum conductivity is Cahill's estimate of what vibrations alone would carry in the same solid fully disordered, at high temperature, and isn't the crystal's.", "An elastically stable crystal can still have unstable vibrations.", "The values leave out spin–orbit coupling.", "The remaining notes are on the crystal's structure and ground state.", "The gap in r²SCAN is typically 20 to 30% too narrow, by our tests."], "values": {"bulk_modulus_GPa": 182, "shear_modulus_GPa": 123, "young_modulus_GPa": 300, "poisson_ratio": 0.23, "elastically_stable": true, "elastic_constants_GPa": {"C11": 399, "C12": 72.4, "C13": 73.8, "C22": 403, "C23": 72.6, "C33": 401, "C44": 102, "C55": 99.0, "C66": 102}, "density_g_per_cm3": 10.1, "hydrostatic_bulk_modulus_GPa": 182, "bulk_modulus_bounds_GPa": [182, 182], "shear_modulus_bounds_GPa": [119, 126], "universal_anisotropy_index": 0.29, "bulk_over_shear_modulus": 1.49, "young_moduli_along_x_y_z_GPa": [377, 381, 378], "linear_compressibilities_along_x_y_z_per_TPa": [1.84, 1.82, 1.83], "longitudinal_sound_speed_km_per_s": 5.84, "transverse_sound_speed_km_per_s": 3.48, "mean_sound_speed_km_per_s": 3.85, "debye_temperature_K": 452, "minimum_lattice_thermal_conductivity_W_per_m_K": 1.1}, "measured": ["Measured on IrAsS (pyrite-type derivative): density 10.23 g/cm³ (298 K, X-ray density).", "Measured on IrAsS (pyrite type, Pa-3): density 10.23 g/cm³ (298 K, X-ray density)."], "structure": {"cell": {"a": 5.811, "b": 5.815, "c": 5.807}, "sites": [["Ir", "4a", 0.0015, 0.2459, 0], ["As", "4a", 0.1167, 0.6336, 0.1162], ["S", "4a", 0.1129, 0.1355, 0.3871]], "relaxed_in": "r²SCAN", "starting_structure": "a calculated one from the Open Quantum Materials Database"}, "ground_state": {"method": "r²SCAN", "program": "dft", "energy_above_hull_meV_per_atom": 0, "magnetic_order": "none"}, "run_times": {"this_property": ["r²SCAN relaxation in a fixed cell for the elastic constants, 6 runs (12 atoms, 96 k-points): from 14 s (4 steps) to 18 s (5 steps) on 16 vCPUs (AMD EPYC), summing to 97 s."]}}